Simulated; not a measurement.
{"material": "amorphous Zr₀.₈Nb₀.₂O₂.₁ on GaN", "family": "amorphous insulators on GaN and silicon carbide", "design": {"channel": "GaN", "host": "Zr", "guest": "Nb", "share": 0.2, "nitrogen": 0}, "what": "one cell of amorphous Zr₀.₈Nb₀.₂O₂.₁", "formula": "Nb6Zr24O63", "method": "Quenched from the melt with the learned potential PET-MAD, which also gave the vibrations, and relaxed with its cell in r²SCAN (our DFT code). The gap with vibrations is from one snapshot, so its difference from the gap at rest is noisy. A gap is at Γ. It passes over one filled level for every 20 anions, and up to as many empty ones that are spread over fewer than ten atoms. The optical permittivity is from r²SCAN in VASP.", "check_against_measurements": {"summary": "Barriers for holes were compared with 18 photoemission values from three groups, mostly of simple oxides on GaN. A change of insulator within one group's values was 0.63 eV off, against 1.03 eV for predicting no change, but among the metal oxides alone it was hardly better than predicting no change. Barriers for electrons failed the same check (1.6 eV off, no better than no change), and oxynitrides, the interface's own dipole and the other properties are unchecked.", "properties": {"barrier for holes": {"bar": "missed, with an error in a change of 0.63 eV, where 0.5 was allowed and predicting no change gives 1.03", "least_change_taken_as_resolved": "0.65 eV"}}, "failed": {"barrier for electrons": "an error in a change of 1.63 eV, against a bar of 0.50 and 1.60 for predicting no change"}}, "known_limit": "Against 12 measured cases on GaN and SiC, ten of this method's conduction edges were within about 0.8 eV, as often high as low. MgO's was about 3 eV too low, and that of an oxide of Al and Ti 1.5 eV too high. So a change in the barrier for electrons between insulators was no better than predicting none.", "caveats": ["By our own rule, a cell is partly crystallised if its cations' strongest Bragg peak is over half a perfect crystal's. Glassy ones have 0.15 to 0.4 of it, and some lie between.", "The hybrid's gaps of these glasses can miss those of real films by about 2 eV either way. Silica's is 9.9 eV against a measured 8.9 (Afanas'ev and Stesmans, 2000), and MgO's barriers on GaN are 2.3 eV for holes and 0.1 for electrons, against a measured 1.2 and 2.8 (Supardan and colleagues, 2019)."], "quench_ps": 13.8, "partly_crystallised": false, "density_g_cm3": 5.092, "optical_permittivity_zz": 4.64, "gap_ev": {"r2scan": 4.02, "hse06": 5.121, "dielectric_dependent_pbe0": 5.569, "dielectric_dependent_pbe0_with_vibrations": 5.071}, "cations": {"Nb": {"anions_around": 5.5, "median_bond_angstrom": 1.968}, "Zr": {"anions_around": 6.583, "median_bond_angstrom": 2.133}}, "largest_force_left_ev_angstrom": 0.034, "structure_from_learned_potential": {"lattice_angstrom": [[10.752, 0.0, 0.0], [0.0, 10.752, 0.0], [0.0, 0.0, 10.752]], "sites_fractional": [["O", 0.6583, 0.8955, 0.2753], ["Nb", 0.6285, 0.8648, 0.7009], ["O", 0.1536, 0.1061, 0.0442], ["Zr", 0.1371, 0.6205, 0.8786], ["O", 0.4454, 0.7205, 0.1074], ["O", 0.3848, 0.3426, 0.4228], ["O", 0.5151, 0.95, 0.8052], ["Zr", 0.1182, 0.0691, 0.6292], ["Zr", 0.5238, 0.4651, 0.4713], ["Zr", 0.4122, 0.1271, 0.8509], ["O", 0.0405, 0.931, 0.7425], ["O", 0.3853, 0.508, 0.2034], ["O", 0.889, 0.3753, 0.4], ["Nb", 0.9055, 0.5553, 0.3688], ["O", 0.8006, 0.248, 0.677], ["O", 0.3961, 0.8712, 0.329], ["O", 0.814, 0.8702, 0.5074], ["Zr", 0.7556, 0.9731, 0.1387], ["O", 0.0662, 0.2493, 0.7077], ["Zr", 0.6456, 0.1424, 0.59], ["O", 0.5631, 0.4396, 0.0559], ["O", 0.5835, 0.7225, 0.835], ["O", 0.1227, 0.2944, 0.3288], ["O", 0.4807, 0.221, 0.9939], ["O", 0.6033, 0.4164, 0.3036], ["Zr", 0.1061, 0.279, 0.9003], ["O", 0.5094, 0.6483, 0.3572], ["O", 0.6365, 0.8596, 0.0176], ["Zr", 0.1417, 0.9727, 0.9155], ["O", 0.5278, 0.1987, 0.727], ["Zr", 0.7665, 0.7311, 0.9378], ["Zr", 0.8896, 0.4691, 0.0214], ["Zr", 0.5585, 0.8353, 0.4114], ["O", 0.7803, 0.5463, 0.8691], ["O", 0.8779, 0.8728, 0.0182], ["O", 0.97, 0.5821, 0.2079], ["O", 0.132, 0.7984, 0.9783], ["Zr", 0.7343, 0.4276, 0.7386], ["O", 0.067, 0.6769, 0.6992], ["Nb", 0.4394, 0.6018, 0.7355], ["O", 0.2105, 0.5461, 0.3549], ["O", 0.7489, 0.6072, 0.3545], ["Nb", 0.972, 0.3277, 0.5742], ["O", 0.9891, 0.6612, 0.4768], ["O", 0.2381, 0.0714, 0.7846], ["Zr", 0.2197, 0.923, 0.393], ["O", 0.2571, 0.558, 0.7382], ["O", 0.4621, 0.4798, 0.8458], ["O", 0.1046, 0.4261, 0.5405], ["Zr", 0.9456, 0.8031, 0.6268], ["O", 0.5665, 0.9724, 0.5502], ["O", 0.9012, 0.8721, 0.2486], ["O", 0.7232, 0.0928, 0.9837], ["O", 0.0299, 0.4502, 0.873], ["Zr", 0.8224, 0.135, 0.8356], ["O", 0.5512, 0.7473, 0.5971], ["Zr", 0.9095, 0.9976, 0.3959], ["O", 0.5944, 0.5092, 0.6475], ["O", 0.279, 0.3006, 0.1479], ["O", 0.2475, 0.7497, 0.4685], ["O", 0.2388, 0.5312, 0.9999], ["Zr", 0.3241, 0.6833, 0.2736], ["O", 0.7833, 0.3713, 0.1548], ["O", 0.6346, 0.3081, 0.4985], ["O", 0.382, 0.5568, 0.5616], ["O", 0.2628, 0.047, 0.522], ["Nb", 0.2691, 0.3841, 0.3033], ["O", 0.1719, 0.7853, 0.2287], ["O", 0.9932, 0.1136, 0.8879], ["Zr", 0.6533, 0.2649, 0.0518], ["O", 0.2881, 0.2898, 0.8829], ["Zr", 0.184, 0.5993, 0.561], ["Zr", 0.5967, 0.566, 0.1926], ["O", 0.3564, 0.7316, 0.846], ["O", 0.885, 0.1211, 0.2273], ["Zr", 0.3769, 0.4061, 0.0167], ["O", 0.0525, 0.9183, 0.5081], ["O", 0.9589, 0.6483, 0.9815], ["O", 0.0976, 0.0276, 0.2983], ["O", 0.7425, 0.6255, 0.0931], ["O", 0.7791, 0.3153, 0.9058], ["Zr", 0.066, 0.1815, 0.1917], ["O", 0.8718, 0.4684, 0.6251], ["O", 0.739, 0.0204, 0.7121], ["O", 0.6474, 0.157, 0.2033], ["Zr", 0.0074, 0.7652, 0.1333], ["Zr", 0.736, 0.2703, 0.3257], ["Nb", 0.4615, 0.822, 0.9616], ["O", 0.3526, 0.9589, 0.9732], ["O", 0.0106, 0.319, 0.0648], ["O", 0.7952, 0.7912, 0.7511], ["O", 0.9873, 0.1549, 0.5091], ["O", 0.7582, 0.1139, 0.4348]]}, "structure_after_r2scan": {"lattice_angstrom": [[10.639, -0.087, -0.093], [-0.087, 10.442, -0.194], [-0.093, -0.194, 11.028]], "sites_fractional": [["O", 0.657, 0.8878, 0.2578], ["Nb", 0.6283, 0.8445, 0.6923], ["O", 0.1088, 0.0099, 0.0881], ["Zr", 0.1331, 0.6279, 0.8675], ["O", 0.4374, 0.7232, 0.0977], ["O", 0.3827, 0.3553, 0.4264], ["O", 0.5013, 0.93, 0.792], ["Zr", 0.1239, 0.088, 0.6231], ["Zr", 0.531, 0.4723, 0.4821], ["Zr", 0.4183, 0.1097, 0.8319], ["O", 0.9988, 0.9779, 0.7447], ["O", 0.3636, 0.4966, 0.1864], ["O", 0.8779, 0.3875, 0.4069], ["Nb", 0.9092, 0.5653, 0.3653], ["O", 0.8071, 0.2376, 0.6847], ["O", 0.4084, 0.8608, 0.3435], ["O", 0.814, 0.8695, 0.4961], ["Zr", 0.7537, 0.9807, 0.1361], ["O", 0.0709, 0.265, 0.7099], ["Zr", 0.6518, 0.1348, 0.5898], ["O", 0.5546, 0.4316, 0.0568], ["O", 0.5679, 0.7073, 0.821], ["O", 0.1105, 0.3151, 0.3231], ["O", 0.49, 0.2082, 0.9792], ["O", 0.599, 0.4081, 0.3133], ["Zr", 0.1012, 0.3229, 0.9003], ["O", 0.5118, 0.6379, 0.345], ["O", 0.6307, 0.8584, 0.0055], ["Zr", 0.1467, 0.995, 0.9068], ["O", 0.5263, 0.1924, 0.7132], ["Zr", 0.7691, 0.7359, 0.9389], ["Zr", 0.8941, 0.4881, 0.0402], ["Zr", 0.5936, 0.8213, 0.4068], ["O", 0.7709, 0.5459, 0.886], ["O", 0.8752, 0.8907, 0.0073], ["O", 0.9737, 0.5744, 0.2135], ["O", 0.1351, 0.813, 0.9455], ["Zr", 0.7383, 0.4206, 0.7522], ["O", 0.0738, 0.7025, 0.7043], ["Nb", 0.4263, 0.5665, 0.7533], ["O", 0.2311, 0.565, 0.3642], ["O", 0.7508, 0.625, 0.3497], ["Nb", 0.9689, 0.3408, 0.5785], ["O", 0.9956, 0.6714, 0.4804], ["O", 0.2486, 0.0398, 0.7571], ["Zr", 0.235, 0.9314, 0.4022], ["O", 0.2401, 0.5355, 0.7309], ["O", 0.4344, 0.4346, 0.8506], ["O", 0.0984, 0.4387, 0.5337], ["Zr", 0.9414, 0.8164, 0.625], ["O", 0.5674, 0.9542, 0.5507], ["O", 0.9039, 0.8879, 0.2377], ["O", 0.7351, 0.0887, 0.9742], ["O", 0.0013, 0.4756, 0.8612], ["Zr", 0.8461, 0.1162, 0.8335], ["O", 0.6049, 0.7176, 0.5714], ["Zr", 0.9169, 0.0065, 0.3924], ["O", 0.5819, 0.4852, 0.6706], ["O", 0.2699, 0.2697, 0.1609], ["O", 0.2462, 0.7854, 0.5127], ["O", 0.2185, 0.4775, 0.9695], ["Zr", 0.339, 0.6901, 0.2555], ["O", 0.77, 0.3923, 0.159], ["O", 0.6388, 0.3063, 0.5034], ["O", 0.3887, 0.569, 0.5745], ["O", 0.2671, 0.0793, 0.5144], ["Nb", 0.267, 0.3908, 0.3067], ["O", 0.1815, 0.7943, 0.236], ["O", 0.0148, 0.1427, 0.9181], ["Zr", 0.6622, 0.2626, 0.0407], ["O", 0.2655, 0.2252, 0.9108], ["Zr", 0.192, 0.6165, 0.5616], ["Zr", 0.6153, 0.5501, 0.1943], ["O", 0.3418, 0.7003, 0.8623], ["O", 0.8874, 0.1398, 0.2343], ["Zr", 0.3688, 0.3705, 0.0257], ["O", 0.0539, 0.9329, 0.5155], ["O", 0.9706, 0.6664, 0.9988], ["O", 0.1011, 0.0451, 0.3185], ["O", 0.7449, 0.6379, 0.0958], ["O", 0.7906, 0.3084, 0.9068], ["Zr", 0.0724, 0.1804, 0.1884], ["O", 0.8631, 0.4763, 0.6352], ["O", 0.7319, 0.008, 0.7154], ["O", 0.651, 0.1548, 0.189], ["Zr", 0.033, 0.8235, 0.1167], ["Zr", 0.7338, 0.2679, 0.3282], ["Nb", 0.4566, 0.8176, 0.9527], ["O", 0.3532, 0.961, 0.9666], ["O", 0.0163, 0.3376, 0.0697], ["O", 0.795, 0.7804, 0.7505], ["O", 0.9825, 0.1702, 0.5074], ["O", 0.75, 0.1052, 0.4264]]}, "run_times": ["r²SCAN and HSE06 on the channel's crystal in our DFT code (4 atoms): 11 s on 16 vCPUs (Intel Xeon).", "melt, quench and vibrations of the glass with PET-MAD, 6 runs (93 atoms): 754 to 887 s each on 4 vCPUs (Intel Xeon).", "r²SCAN relaxation of the glass in our DFT code, 6 runs (93 atoms): 118 to 529 s each on 16 vCPUs (AMD EPYC, Intel Xeon).", "levels of the glass in our DFT code, once with HSE06 and twice with dielectric-dependent PBE0, 6 runs (93 atoms): 171 to 803 s each on 16 vCPUs (AMD EPYC, Intel Xeon).", "melt and quench of the insulator on the channel with PET-MAD, 10 runs (270 atoms): 630 to 1,645 s each on 16 vCPUs (AMD EPYC, Intel Xeon).", "r²SCAN relaxation of the stack in our DFT code, 10 runs (360 atoms): 341 to 605 s each on 16 vCPUs (AMD EPYC, Intel Xeon)."]}